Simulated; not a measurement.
{"kind": "a ferroelectric domain wall's energy and its barrier to moving", "material": "HfO₂", "phase": "the polar orthorhombic phase (Pca2₁), with its long axis a, its polar and spacer layers of oxygen stacked along b, and its polar axis c. Its non-polar parent is taken as the cubic fluorite", "condition": "a bulk crystal strained across its polar axis, by 0% along a and −3% along b, with c relaxed, as in a film", "wall": "180° wall on (010), with the tetragonal pattern kept and the polar layers shifted by half a cell", "domains": "B is A under the operation (a,−b,−c) about a cation's site of the cubic fluorite. The tetragonal pattern is the oxygen columns' alternating shift along a.", "route": "As the wall moves, each oxygen stays within its own tetrahedron of cations.", "method": "Plane-wave PAW DFT at 0 K, with no applied field and no zero-point energy, in our DFT code, whose builds are named with the runs below. The main method is r²SCAN+rVV10, on whose forces the structures were relaxed. The periodic cell has 132 sites and two walls, and is 54 Å long. Its first two vectors are the single domain's, and its third was free, under that domain's own stress, so that the energies are enthalpies. The two domains were joined at a plane and relaxed, from 1 start. The learned potential PET-MAD then relaxed 15 shaken or shifted copies of one wall, and found no other low form that passed our tests. The step is a climbing elastic band of 11 images, on which one wall moves by 4.87 Å to its next like place, everywhere at once. PET-MAD relaxed 6 starting paths, and DFT 2 of them, with steps that the potential proposed. For those starts and steps, a rough term for long-range electric fields was added to the potential. All that was done again in r²SCAN and PBEsol, each from its own relaxed crystal. The values in LDA and HSE06 are single points on the main method's structures, stretched to each one's own lattice, which tend to agree better than separate relaxations would. Our DFT code's energies are on a 4×4×1 k-mesh through Γ, where the relaxations had it shifted, at a cutoff of 540 eV (510 in HSE06). Its search for lower electronic states was on for each of those points, which were closed shells, without spin. A real wall moves far more easily, by small nuclei and with the help of heat.", "numerical_checks": "In a few early wurtzites and PbTiO₃, VASP's wall energies and barriers on the same structures lay within 3% of these. In 19 walls a search three times as wide changed no energy by over 0.1%, and lowered no barrier by over 3.4 mJ/m² (7%). In short cells of 17 wurtzites and PbTiO₃ the RPA's wall energies lay 3 to 14% over r²SCAN's, and its barriers within 9%. In AgI, CuI and CuBr its energies were 25 to 290% higher, and its barriers up to 41%. In nine fluorites its energies lay within 3%, but for the Pbca wall's, which were about 10 mJ/m² (35 to 71%) lower, and its barriers were up to 54% higher. In longer cells GaN's values moved by under 1%, and the energy and barrier of PbTiO₃'s 90° wall by 1.5 and 11%.", "series": ["The 180° wall on (010), with the tetragonal pattern kept and the polar layers shifted by half a cell, moving so that each oxygen stays within its own tetrahedron of cations, in bulk HfO₂ that is strained across its polar axis, changing the strain along b"], "lab_check": "No measured wall energy, barrier or binding energy was found for HfO₂ or ZrO₂, so these values are unchecked. Of the first twelve 180° walls calculated in Hf₀.₅Zr₀.₅O₂, the main method's lowest is the one that is locally Pbca, which is the one that has been imaged (PMC8814215). That is a weak test, since earlier calculations agree. A preprint's line scans find more La at two of HfO₂'s walls than in the domains (arXiv:2603.15041), and our mark, set beforehand, was that La paired with a vacancy binds by over 0.05 eV at more than half of the walls. It does so at four of the six that were calculated, one of them by only 0.07 eV, and the other two give no binding, since the vacancy hops. That too is weak, as it tests only a sign, and our rule for telling a hop was settled after those runs.", "wall_energy_mJ_per_m2": {"r²SCAN+rVV10": 501.9, "r²SCAN": 470.7, "PBEsol": 463.3, "LDA": 496.6, "HSE06": 441.4}, "barrier_to_one_step_mJ_per_m2": {"r²SCAN+rVV10": 94.7, "r²SCAN": 62.0, "PBEsol": 92.3, "LDA": 139.1, "HSE06": 54.9}, "agreement": "The methods agree on the sign of the wall's energy, and span 12% of the largest value. The methods agree on the sign of the barrier, and span 61% of the largest value.", "frame": "The wall lies in the xy plane, with the domain A above it and B below, and a step moves it upwards, so that B grows. From the non-polar parent, A's cations are shifted against its anions towards +x, and B's towards −x, and at a 90° wall both towards +z as well. A row is a line of atoms along x.", "in_r²SCAN+rVV10": {"single_domain": {"lattice_Å": {"a": 5.231, "b": 4.867, "c": 5.095}, "tensile_stress_GPa": {"a": -4.0, "b": -10.9, "c": 0.0}, "change_of_polarisation_as_the_wall_passes_by_Berry_phases_µC_per_cm2": 118.8}, "expansion_across_the_wall_pm": 13, "offset_of_A's_cation_lattice_from_B's_along_x_and_y_pm": [-4, 0], "rows_across_the_wall": {"columns": "element, height above the wall (Å), shift along x (Å) from the middle of its four cations in the cubic parent", "rows": ["O -8.5 0.597", "O -8.5 0.604", "O -6.1 -0.002", "O -6.1 -0.003", "O -3.7 0.478", "O -3.7 0.543", "O -1.2 0.041", "O -1.2 -0.058", "O 1.2 -0.041", "O 1.2 0.058", "O 3.6 -0.477", "O 3.6 -0.543", "O 6.1 0.002", "O 6.1 0.003", "O 8.5 -0.598", "O 8.5 -0.605"]}, "bonds_and_charges": {"about": "An ion's neighbours are the counter-ions within 1.27 times the mean of its three shortest bonds.", "in_a_domain": {"Hf": {"ions_by_number_of_neighbours": {"7": 4}, "shortest_mean_longest_bond_Å": [2.006, 2.131, 2.202], "least_and_most_Bader_charge": [2.73, 2.73]}, "O": {"least_and_most_Bader_charge": [-1.37, -1.36]}}, "within_2.9_Å_of_the_wall": {"Hf": {"ions_by_number_of_neighbours": {"7": 4, "8": 2}, "shortest_mean_longest_bond_Å": [2.005, 2.167, 2.382], "least_and_most_Bader_charge": [2.73, 2.73]}, "O": {"least_and_most_Bader_charge": [-1.38, -1.36]}}, "the_same_at_the_top_of_the_step": {"Hf": {"ions_by_number_of_neighbours": {"6": 2, "7": 4}, "shortest_mean_longest_bond_Å": [1.979, 2.117, 2.268], "least_and_most_Bader_charge": [2.73, 2.74]}, "O": {"least_and_most_Bader_charge": [-1.38, -1.34]}}}, "step": {"wall's_area_in_the_cell_Å2": 26.7, "images'_energies_meV": [0, 15, 57, 108, 142, 156, 158, 153, 127, 84, 32, 7, 0], "share_of_the_step's_dipole_by_formal_charges": [0.0, 0.07, 0.15, 0.24, 0.33, 0.42, 0.51, 0.6, 0.7, 0.8, 0.9, 0.96, 1.0], "furthest_move": "O, by 0.81 Å", "order": "The cell's 4 moving rows go together.", "field_that_would_tilt_every_image_below_the_start_to_first_order_MV_per_cm": 4.6}}, "in_r²SCAN": {"lattice_Å": {"a": 5.246, "b": 4.879, "c": 5.11}, "tensile_stress_GPa": {"a": -3.8, "b": -11.0, "c": 0.0}, "change_of_polarisation_as_the_wall_passes_by_Berry_phases_µC_per_cm2": 114.9}, "in_PBEsol": {"lattice_Å": {"a": 5.228, "b": 4.867, "c": 5.095}, "tensile_stress_GPa": {"a": -3.8, "b": -10.4, "c": 0.0}, "change_of_polarisation_as_the_wall_passes_by_Berry_phases_µC_per_cm2": 119.1}, "band_edges": {"about": "On the k-mesh, with the potentials lined up in the middles of the domains.", "r²SCAN+rVV10": {"gap_of_a_single_domain_eV": 4.93, "gap_of_the_cell_with_walls_eV": 4.883, "shifts_of_its_valence_and_conduction_edges_eV": [0.07, 0.02]}, "HSE06": {"gap_of_a_single_domain_eV": 6.074, "gap_of_the_cell_with_walls_eV": 6.018, "shifts_of_its_valence_and_conduction_edges_eV": [0.08, 0.02]}}, "structure_in_r²SCAN+rVV10": {"about": "The atoms within 5.5 Å of the plane where the domains were joined, in Å.", "cell": [[5.095, 0.0, 0.0], [0.0, 5.231, 0.0], [0.001, -0.001, 53.792]], "atoms": ["Hf 0.018 0.169 -5.002", "Hf 2.565 2.446 -5.002", "O 1.804 0.734 -3.990", "O 4.352 1.881 -3.990", "O 1.869 3.330 -3.365", "O 4.417 4.516 -3.365", "Hf 0.087 2.753 -2.387", "Hf 2.635 -0.139 -2.387", "O 1.360 1.481 -1.284", "O 3.907 1.133 -1.284", "O 1.261 4.171 -1.164", "O 3.809 3.674 -1.164", "Hf 0.002 0.064 0.011", "Hf 2.550 2.551 0.011", "O 1.193 1.133 1.307", "O 3.741 1.482 1.307", "O 1.292 3.674 1.187", "O 3.839 4.172 1.187", "Hf -0.082 2.753 2.410", "Hf 2.466 -0.138 2.410", "O 0.749 1.881 4.013", "O 3.297 0.734 4.013", "O 0.684 4.516 3.388", "O 3.232 3.331 3.388", "Hf -0.013 0.169 5.025", "Hf 2.535 2.446 5.025"]}, "run_times": ["r²SCAN+rVV10 relaxation of the unit cell in our DFT code, with starts or steps proposed by the learned potential PET-MAD, and its Berry phases, 2 runs (12 atoms): 73 to 113 s each on 8 vCPUs (AMD EPYC).", "r²SCAN+rVV10 relaxations and elastic bands of a clean wall in our DFT code, with starts or steps proposed by the learned potential PET-MAD and a rough term for long-range fields (132 atoms): 6,905 s on 16 vCPUs (AMD EPYC).", "r²SCAN+rVV10 elastic band in our DFT code, repeated with more images, with starts or steps proposed by the learned potential PET-MAD (132 atoms): 3,402 s on 16 vCPUs (Intel Xeon).", "r²SCAN+rVV10 single points in our DFT code, with a search for lower electronic states (132 atoms): 1,334 s on 16 vCPUs (AMD EPYC).", "LDA relaxation of the unit cell in our DFT code, with starts or steps proposed by the learned potential PET-MAD, and its Berry phases, 2 runs (12 atoms): 55 to 197 s each on 8 vCPUs (AMD EPYC, Intel Xeon).", "LDA single points in our DFT code, with a search for lower electronic states (132 atoms): 537 s on 16 vCPUs (Intel Xeon).", "HSE06 relaxation of the unit cell in our DFT code, with starts or steps proposed by the learned potential PET-MAD, 2 runs (12 atoms): 63 to 112 s each on 8 vCPUs (AMD EPYC, Intel Xeon).", "HSE06 single points in our DFT code, with a search for lower electronic states (132 atoms): 4,248 s on 32 vCPUs (AMD EPYC).", "r²SCAN relaxation of the unit cell in our DFT code, with starts or steps proposed by the learned potential PET-MAD, and its Berry phases, 2 runs (12 atoms): 61 to 108 s each on 8 vCPUs (AMD EPYC, Intel Xeon).", "r²SCAN relaxations and elastic bands of a clean wall in our DFT code, with starts or steps proposed by the learned potential PET-MAD and a rough term for long-range fields (132 atoms): 7,442 s on 16 vCPUs (Intel Xeon).", "r²SCAN single points in our DFT code, with a search for lower electronic states (132 atoms): 1,230 s on 16 vCPUs (AMD EPYC).", "PBEsol relaxation of the unit cell in our DFT code, with starts or steps proposed by the learned potential PET-MAD, and its Berry phases, 2 runs (12 atoms): 63 to 129 s each on 8 vCPUs (AMD EPYC, Intel Xeon).", "PBEsol relaxations and elastic bands of a clean wall in our DFT code, with starts or steps proposed by the learned potential PET-MAD and a rough term for long-range fields (132 atoms): 6,981 s on 16 vCPUs (Intel Xeon).", "PBEsol elastic band in our DFT code, repeated with more images, with starts or steps proposed by the learned potential PET-MAD (132 atoms): 4,664 s on 16 vCPUs (Intel Xeon).", "PBEsol single points in our DFT code, with a search for lower electronic states (132 atoms): 989 s on 16 vCPUs (Intel Xeon)."]}